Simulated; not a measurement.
{"formula": "Na2Al2SiS6", "space_group": "Cc", "property": "refractive index and optical absorption", "method": {"name": "r²SCAN by independent particles, moved to HSE06's gap, without excitons, local fields, phonons or spin–orbit coupling", "program": "dft", "known_error": "In our tests on 54 crystals with direct gaps over 1.2 eV, it missed the refractive index measured below the gap by 3% on average, while Abbe numbers were about a quarter too high, and absorption near the edge was often only half the measured."}, "notes": ["The remaining notes are on the crystal's structure and ground state.", "The gap in r²SCAN is typically 20 to 30% too narrow, by our tests."], "structure": {"cell": {"a": 11.3, "b": 7.994, "c": 11.666, "beta": 106.29}, "sites": [["Na", "4a", 0, 0.0573, 0], ["Na", "4a", 0.2185, 0.2698, 0.6831], ["Al", "4a", 0.0487, 0.4293, 0.3122], ["Al", "4a", 0.3712, 0.047, 0.0135], ["Si", "4a", 0.3067, 0.2163, 0.26], ["S", "4a", 0.0029, 0.2913, 0.8121], ["S", "4a", 0.0219, 0.299, 0.4736], ["S", "4a", 0.2294, 0.0193, 0.3363], ["S", "4a", 0.2377, 0.216, 0.0726], ["S", "4a", 0.2562, 0.447, 0.3282], ["S", "4a", 0.4354, 0.175, 0.6353]], "relaxed_in": "r²SCAN", "starting_structure": "a guess, made by putting other elements into another crystal's structure, and relaxing or resizing it with learned potentials"}, "values": {"refractive_index_at_long_wavelengths": 2.01, "electronic_permittivity": 4.02, "refractive_index_at_589_nm": 2.06, "refractive_index_at_589_nm_by_polarisation": {"along b": 2.04, "perpendicular to the bc plane": 2.07, "along c": 2.08}, "birefringence_at_long_wavelengths": 0.03, "birefringence_at_589_nm": 0.035, "abbe_number": 26, "onset_of_direct_absorption_at_1_per_μm_eV": 4.83, "onset_above_band_gap_eV": 0.51, "onset_of_direct_absorption_at_10_per_μm_eV": 5.43, "direct_absorption_at_589_nm_per_μm": 0, "efficiency_of_an_ideal_solar_cell_0.5_μm_thick_by_direct_absorption_percent": 0.0}, "ground_state": {"method": "r²SCAN", "program": "dft", "energy_above_hull_meV_per_atom": 0, "magnetic_order": "none"}, "notes_on_the_results": {"notes": ["Every transition is moved up by 0.64 eV, which makes the least direct gap 4.34 eV, as in HSE06. That is also its band gap, to within 0.02 eV.", "The transition across r²SCAN's least direct gap, at Γ, is weak: its Kane energy 2|p|²/m is 0.02 eV, as a mean over polarisations. The first transition at that point whose mean Kane energy is 1 eV or more lies 0.71 eV higher.", "Direct absorption that is under 1 per μm, but can still matter in a thick piece, begins at the least direct gap of 4.34 eV.", "Some polarisation reaches 1 per μm at 4.72 eV, and at 4.98 eV all of them do, a spread of 0.27 eV. The first polarisation lies at 9° from c and the last along b, 90° apart.", "Up to 11 eV, the mean ε₂, smoothed by 0.1 eV, has a peak of 8.3 at 7.5 eV.", "The onsets share the error of HSE06's gap. In our tests on crystals other than halides to which it gave 4 to 6 eV, HSE06 missed 14 measured band gaps by 0.4 eV on average, nearly always too narrow, and 28 edges of absorption by as much, either way."]}, "run_times": {"this_property": ["HSE06 single point with band energies (22 atoms, 15 k-points, bands at 6 k-points): 31 s on 16 vCPUs (Intel Xeon).", "r²SCAN single point with independent-particle optics (22 atoms, 36 k-points, 158 bands, k·p interpolation between the k-points): 2.2 min on 4 vCPUs (Intel Xeon).", "r²SCAN single point with independent-particle optics (22 atoms, 36 k-points, 1 k-point for the optics, 48 empty bands): 39 s on 4 vCPUs (Intel Xeon).", "Together these used 20 vCPU-minutes."]}}